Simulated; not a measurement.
{"material": "amorphous SiO₂/largely crystalline HfO₂ with an oxide layer of 50% Li and 50% Lu", "family": "dipole layers between amorphous silica and largely crystalline hafnia", "design": {"dopant": "Li", "codopant": "Lu", "share": 50}, "added_cations_1e14_per_cm2": {"Li": 3.63, "Lu": 3.63}, "method": "Learned potentials made this structure. NEP89 quenched the two films, and PET-MAD relaxed them, and then, with every mass set to 25 u, melted the middle of the stack at 5000 K, held it at 3200 K for 4.5 ps, cooled it to 1400 K in 9 ps and then to 100 K, and relaxed it. r²SCAN at 500 eV (PAW, Γ point, dipole correction) then relaxed it for up to 12 steps, towards 0.12 eV/Å. Atoms tagged 0 stayed where the potentials put them, and those tagged 2 moved as one body. The undoped stacks' and crystalline oxides' values were calculated beforehand in the DFT code, with the same PAW files. A threshold shift is the vacuum step of a blank, which is the same stack with a layer of HfO₂, less this stack's.", "check_against_measurements": "This method missed its check: for six elements, differences between mean shifts were 0.32 V off, where 0.25 was allowed and predicting no change gives 0.44. That supports a large change's direction, and not its size. The other quantities are unchecked. No measured shift was compared for Li. No measured shift was compared for Lu.", "limits": "There is no silicon channel, gate metal or fixed charge, and the layer was put at the interface by hand. The potentials have no explicit long-range electrostatics. PET-MAD's energies favour large dipoles more than r²SCAN's do, so it probably exaggerates differences between layers. The slab's free faces can set its gap. The melt's height is fixed by an assumed volume for each oxide, which the added thickness mostly repeats.", "note": "This is one small glass. Its step scatters from glass to glass by 0.6 to 1.2 V, depending on the layer, so only the mean of many is a prediction. A state's shares are as the DFT code divides it among the atoms, and another division would give other shares.", "zero_of_the_shifts": "The blank only adds HfO₂ to HfO₂, which should shift nothing, yet its vacuum step lies 0.26 ± 0.05 V from that of the stack with no layer, for an unknown cause. So the zero of these shifts is unsure by about that much, and those from the blank were mostly more negative than the measured ones.", "threshold_shift_of_all_cells_V": {"mean": -0.632, "standard_error": 0.084, "cells": 128, "mean_from_the_stack_with_no_layer": -0.367}, "r2SCAN": {"vacuum_step_hafnia_less_silica_eV": -1.189, "slab_gap_eV": 4.037, "highest_filled_state_shares": {"O": 0.91, "Si": 0.01, "Hf": 0.01, "Lu": 0.04, "Li": 0.03}, "lowest_empty_state_shares": {"O": 0.39, "Si": 0.0, "Hf": 0.6, "Lu": 0.0, "Li": 0.0}, "threshold_shift_V": -0.404, "largest_force_left_eV_per_angstrom": 0.086, "dopants": {"Li": {"effective_coordination_number": 3.35, "oxygen_bond_angstrom": 1.986, "share_of_its_oxygens_on_Si": 0.53, "share_of_its_oxygens_on_Hf": 0.6}, "Lu": {"effective_coordination_number": 5.08, "oxygen_bond_angstrom": 2.211, "share_of_its_oxygens_on_Si": 0.57, "share_of_its_oxygens_on_Hf": 0.48}}, "Si_O_Si_bridges": 42, "oxygens_on_one_Si": 12, "O_O_bonds": 0}, "structure_from_the_learned_potentials": {"cell_angstrom": [10.5, 10.5, 28.0], "elements": "O O O Si O Si O Si O O O Si Si O Si O Si O O Si O O O Si Si O O O Si Si O Si O Si O Si O Si O Si O O Si O Si O O O O Si O O O O O O O O O O Si O Si O Si O O O O O Si O O O O O Hf O Hf Hf Hf Hf O O O O Hf O O Hf O O Hf O O Hf O O Hf O O O Hf O O O O Hf O Hf Hf O O O Hf O Hf O Hf O Hf O O Hf O O O O O O O O O O Hf Hf O Hf O Hf O O Hf O O O O O O Lu Lu Li Lu O Lu Li O O Li Li", "tags": "0001011001011100000101101101110001101010100110110100101011000011010100011111211122112121222222122211211121212212221112121112222121121121221221121111111111111111", "positions_angstrom": [[5.747, 2.725, 7.55], [1.735, 3.892, 5.581], [0.318, 4.396, 7.728], [6.347, 2.944, 9.024], [6.294, 5.914, 7.41], [4.804, 2.875, 11.604], [1.298, 3.908, 10.356], [0.259, 4.372, 6.1], [9.318, 0.576, 5.319], [4.28, 8.787, 13.075], [5.131, 6.697, 5.314], [10.409, 8.443, 11.699], [0.571, 4.937, 9.309], [10.001, 10.043, 12.129], [8.843, 1.992, 5.98], [10.344, 5.91, 5.697], [7.461, 5.685, 8.512], [9.013, 8.357, 5.959], [1.593, 8.544, 7.683], [6.851, 10.307, 9.345], [6.5, 4.325, 5.359], [7.7, 10.124, 10.792], [0.682, 7.777, 12.916], [5.953, 2.95, 5.961], [1.688, 7.905, 9.205], [8.104, 5.404, 12.232], [3.918, 0.04, 8.546], [9.695, 5.399, 10.052], [8.565, 6.179, 10.96], [4.276, 8.979, 8.89], [9.634, 3.344, 5.49], [9.035, 6.769, 6.161], [1.346, 0.962, 8.352], [1.742, 3.632, 11.982], [6.131, 3.225, 12.659], [6.416, 5.857, 5.78], [9.07, 7.679, 11.296], [2.049, 9.017, 6.201], [6.789, 1.438, 9.429], [10.226, 0.905, 8.383], [7.338, 6.494, 9.883], [4.352, 7.884, 7.653], [3.193, 3.701, 6.309], [1.461, 6.312, 9.124], [5.518, 8.113, 13.908], [0.735, 9.336, 5.343], [3.138, 8.307, 9.824], [3.416, 3.632, 12.006], [9.304, 1.963, 7.549], [7.31, 2.171, 13.307], [8.743, 6.346, 7.734], [9.842, 10.011, 7.656], [1.093, 2.328, 12.692], [4.4, 3.028, 5.396], [5.551, 9.35, 9.87], [3.531, 5.275, 6.79], [5.313, 3.472, 10.145], [4.628, 1.311, 11.55], [7.236, 1.981, 5.645], [2.794, 10.474, 6.308], [9.833, 9.723, 6.056], [7.792, 6.409, 5.206], [8.979, 0.532, 11.243], [8.579, 1.724, 12.253], [3.943, 6.858, 6.416], [9.762, 0.983, 9.919], [7.516, 4.09, 8.829], [5.38, 6.506, 14.053], [2.828, 7.73, 5.603], [3.059, 2.506, 7.431], [2.815, 0.906, 7.661], [7.337, 9.634, 8.046], [0.762, 10.38, 17.444], [3.584, 10.043, 17.194], [9.216, 2.746, 19.176], [2.062, 5.481, 18.969], [0.434, 5.593, 22.364], [1.316, 4.985, 12.816], [9.144, 4.102, 16.56], [0.256, 1.509, 18.572], [2.185, 8.257, 21.259], [7.432, 5.594, 22.364], [1.694, 10.118, 14.714], [0.318, 7.92, 16.879], [7.434, 6.846, 20.78], [6.067, 0.316, 18.07], [9.183, 8.257, 21.262], [5.741, 2.8, 19.088], [7.431, 4.122, 20.976], [5.68, 3.006, 21.266], [0.432, 9.372, 20.976], [9.181, 4.446, 22.791], [7.434, 0.341, 22.37], [7.431, 1.595, 20.788], [10.478, 5.165, 17.698], [0.433, 0.34, 22.37], [5.687, 9.694, 22.791], [2.183, 4.444, 22.793], [1.785, 4.102, 17.521], [1.969, 2.607, 18.915], [7.436, 9.375, 20.972], [5.615, 8.105, 19.093], [7.355, 6.983, 18.644], [7.544, 2.844, 17.094], [5.678, 1.638, 22.742], [6.852, 8.562, 13.133], [2.181, 6.886, 22.731], [0.556, 6.898, 18.671], [5.683, 6.889, 22.734], [3.932, 5.593, 22.362], [5.98, 4.171, 17.54], [3.929, 4.12, 20.974], [9.181, 9.692, 22.794], [9.184, 1.636, 22.742], [0.788, 6.085, 14.328], [1.889, 4.845, 15.59], [5.35, 9.155, 17.262], [2.18, 1.634, 22.744], [9.346, 9.388, 17.027], [5.68, 4.448, 22.788], [2.057, 9.123, 16.363], [5.685, 4.518, 15.617], [9.221, 10.281, 15.298], [2.181, 3.003, 21.268], [0.432, 6.845, 20.778], [3.933, 6.846, 20.778], [2.185, 9.691, 22.789], [7.766, 5.383, 17.45], [9.185, 6.887, 22.736], [7.517, 8.397, 17.207], [2.228, 7.983, 19.072], [0.432, 1.593, 20.786], [5.75, 5.633, 18.913], [5.633, 8.903, 15.335], [9.181, 3.006, 21.267], [3.868, 6.427, 18.762], [3.93, 1.594, 20.786], [5.686, 8.257, 21.259], [9.231, 7.786, 19.121], [3.935, 0.341, 22.369], [3.937, 9.373, 20.975], [8.972, 0.267, 18.44], [7.426, 1.596, 18.68], [0.433, 4.12, 20.976], [3.845, 4.627, 17.457], [2.266, 7.379, 15.013], [9.45, 5.369, 15.015], [4.095, 7.335, 17.007], [8.04, 3.094, 14.409], [5.631, 10.083, 12.101], [0.206, 0.81, 13.968], [7.443, 9.823, 14.506], [3.887, 5.81, 15.491], [6.612, 0.784, 13.629], [7.083, 5.039, 13.978], [4.335, 1.193, 18.886], [0.201, 2.722, 16.854], [0.648, 8.609, 10.235], [2.457, 8.644, 13.521], [8.678, 8.49, 8.354]]}, "structure_after_r2SCAN": {"cell_angstrom": [10.5, 10.5, 28.0], "elements": "O O O Si O Si O Si O O O Si Si O Si O Si O O Si O O O Si Si O O O Si Si O Si O Si O Si O Si O Si O O Si O Si O O O O Si O O O O O O O O O O Si O Si O Si O O O O O Si O O O O O Hf O Hf Hf Hf Hf O O O O Hf O O Hf O O Hf O O Hf O O Hf O O O Hf O O O O Hf O Hf Hf O O O Hf O Hf O Hf O Hf O O Hf O O O O O O O O O O Hf Hf O Hf O Hf O O Hf O O O O O O Lu Lu Li Lu O Lu Li O O Li Li", "tags": "0001011001011100000101101101110001101010100110110100101011000011010100011111211122112121222222122211211121212212221112121112222121121121221221121111111111111111", "positions_angstrom": [[5.747, 2.725, 7.55], [1.735, 3.892, 5.581], [0.318, 4.396, 7.728], [6.32, 2.975, 9.024], [6.294, 5.914, 7.41], [4.75, 2.909, 11.547], [1.294, 3.853, 10.286], [0.259, 4.372, 6.1], [9.318, 0.576, 5.319], [4.216, 8.653, 12.717], [5.131, 6.697, 5.314], [10.342, 8.492, 11.64], [0.572, 4.937, 9.294], [9.951, 10.066, 12.103], [8.843, 1.992, 5.98], [10.344, 5.91, 5.697], [7.461, 5.685, 8.512], [9.013, 8.357, 5.959], [1.593, 8.544, 7.683], [6.852, 10.356, 9.281], [6.5, 4.325, 5.359], [7.717, 10.132, 10.697], [0.513, 7.745, 12.865], [5.953, 2.95, 5.961], [1.692, 7.914, 9.21], [8.166, 5.426, 12.172], [3.918, 0.04, 8.546], [9.687, 5.406, 10.007], [8.567, 6.218, 10.893], [4.274, 8.98, 8.873], [9.634, 3.344, 5.49], [9.035, 6.769, 6.161], [1.346, 0.962, 8.352], [1.696, 3.608, 11.922], [6.124, 3.214, 12.517], [6.416, 5.857, 5.78], [9.035, 7.743, 11.114], [2.049, 9.017, 6.201], [6.742, 1.476, 9.462], [10.226, 0.905, 8.383], [7.29, 6.485, 9.872], [4.352, 7.884, 7.653], [3.193, 3.701, 6.309], [1.456, 6.321, 9.133], [5.444, 7.988, 13.557], [0.735, 9.336, 5.343], [3.152, 8.299, 9.81], [3.387, 3.688, 12.03], [9.304, 1.963, 7.549], [7.279, 2.162, 13.123], [8.743, 6.346, 7.734], [9.842, 10.011, 7.656], [1.108, 2.295, 12.669], [4.4, 3.028, 5.396], [5.581, 9.352, 9.798], [3.531, 5.275, 6.79], [5.233, 3.516, 10.086], [4.511, 1.35, 11.486], [7.236, 1.981, 5.645], [2.794, 10.474, 6.308], [9.833, 9.723, 6.056], [7.792, 6.409, 5.206], [8.972, 0.549, 11.194], [8.507, 1.813, 12.051], [3.943, 6.858, 6.416], [9.8, 1.004, 9.909], [7.516, 4.09, 8.829], [5.365, 6.39, 13.774], [2.828, 7.73, 5.603], [3.059, 2.506, 7.431], [2.815, 0.906, 7.661], [7.314, 9.756, 7.938], [0.655, 9.784, 17.186], [3.526, 9.631, 17.03], [9.144, 2.295, 18.635], [1.994, 4.988, 18.493], [0.342, 5.098, 21.852], [1.19, 4.986, 12.637], [9.037, 3.613, 16.083], [0.152, 1.011, 18.108], [2.094, 7.763, 20.747], [7.341, 5.099, 21.852], [1.742, 9.908, 14.599], [0.231, 7.366, 16.318], [7.343, 6.351, 20.268], [6.011, -0.192, 17.735], [9.092, 7.762, 20.75], [5.642, 2.328, 18.597], [7.34, 3.627, 20.464], [5.589, 2.511, 20.754], [0.341, 8.877, 20.464], [9.09, 3.951, 22.279], [7.343, -0.154, 21.858], [7.34, 1.1, 20.276], [10.384, 4.583, 17.317], [0.342, -0.154, 21.858], [5.596, 9.199, 22.279], [2.092, 3.949, 22.281], [1.725, 3.628, 17.038], [1.852, 2.111, 18.41], [7.344, 8.88, 20.46], [5.558, 7.586, 18.636], [7.26, 6.47, 18.144], [7.418, 2.357, 16.607], [5.587, 1.143, 22.23], [6.797, 8.473, 12.842], [2.09, 6.391, 22.219], [0.456, 6.359, 18.159], [5.592, 6.394, 22.222], [3.84, 5.099, 21.85], [5.858, 3.686, 17.032], [3.838, 3.626, 20.462], [9.09, 9.198, 22.282], [9.093, 1.141, 22.23], [0.628, 6.039, 14.182], [1.732, 4.627, 15.259], [5.284, 8.718, 16.881], [2.089, 1.139, 22.232], [9.253, 8.875, 16.63], [5.589, 3.953, 22.276], [2.056, 8.692, 16.123], [5.577, 4.191, 15.141], [9.19, 9.959, 15.034], [2.09, 2.508, 20.756], [0.341, 6.35, 20.266], [3.842, 6.351, 20.266], [2.094, 9.197, 22.277], [7.636, 4.891, 16.924], [9.094, 6.392, 22.224], [7.411, 7.869, 16.692], [2.122, 7.488, 18.493], [0.341, 1.099, 20.274], [5.659, 5.124, 18.424], [5.494, 8.827, 14.958], [9.09, 2.511, 20.755], [3.793, 5.931, 18.26], [3.839, 1.1, 20.274], [5.594, 7.763, 20.747], [9.147, 7.301, 18.59], [3.844, -0.154, 21.857], [3.846, 8.879, 20.463], [8.863, -0.21, 17.997], [7.334, 1.141, 18.198], [0.342, 3.626, 20.464], [3.749, 4.143, 16.954], [2.318, 7.15, 14.672], [9.332, 5.222, 14.818], [4.098, 6.897, 16.55], [8.082, 3.039, 14.226], [5.554, 10.111, 11.954], [0.303, 0.785, 14.112], [7.418, 9.695, 14.212], [3.79, 5.432, 14.965], [6.628, 0.758, 13.469], [7.178, 5.104, 13.923], [4.194, 0.602, 18.376], [0.152, 2.132, 16.19], [0.69, 8.661, 10.243], [2.418, 8.501, 13.273], [8.596, 8.541, 8.295]]}, "run_times": ["melt and quench of 2 cells with the learned potential PET-MAD, 64 runs (160 atoms): 1,886 to 5,383 s each on 4 vCPUs (AMD EPYC, Intel Xeon).", "r²SCAN relaxation, 128 runs (160 atoms): 102 to 1,441 s each on 16 vCPUs (AMD EPYC, Intel Xeon).", "HSE06 single point, 4 runs (160 atoms): 375 to 519 s each on 16 vCPUs (AMD EPYC)."]}